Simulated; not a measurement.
{"formula": "K2BaNpO5", "space_group": "Immm", "property": "effective masses", "method": {"name": "r²SCAN without spin–orbit coupling or phonons, as the bare bands' conductivity masses, averaged over each edge's carriers at 300 K", "program": "The DFT code and BoltzTraP2 26.3.1"}, "notes": ["A carrier's mass is the harmonic mean over directions.", "The distance to the next band is the least at one k-point, among the states within 0.1 eV of the edge.", "The moments are held in their order, which a real crystal may have lost at 300 K. Another order, even of nearly the same energy, can halve or double a heavy mass.", "Values are capped at 50 mₑ. A heavier mass is only rough, and the interpolation's noise can make it far too light.", "In reality an actinide's 5f bands are much changed by spin–orbit coupling and by correlation, which are left out, so the figures for any edge that is made of them are only a rough guide.", "The remaining notes are on the crystal's structure and ground state.", "A partly filled 5f shell has several states in r²SCAN, and a calculation can end in one that is up to 0.1 eV per atom above the lowest, with another gap and another ranking of the magnetic orders.", "The ground state's moments on neptunium are the spins alone, without the orbital moments that spin–orbit coupling brings. The real moments on neptunium, and their order, may be quite different, or they may vanish.", "r²SCAN puts the filled 5f levels of neptunium too high and the empty ones too low, so the real gap may be much wider than r²SCAN's, as it was by 1.5 to 2 eV in our tests of three dioxides.", "With spin–orbit coupling a gap in r²SCAN is usually too narrow, so it needn't be nearer the real one than the gap without.", "r²SCAN can choose the wrong magnetic order, or give one to a crystal that really has none."], "caution": "Some of these results are doubtful; see the notes after them.", "structure": {"cell": {"a": 4.262, "b": 6.047, "c": 12.705}, "sites": [["K", "4i", 0, 0, 0.2796], ["Ba", "2b", 0, 0.5, 0.5], ["Np", "2d", 0.5, 0, 0.5], ["O", "2c", 0.5, 0.5, 0], ["O", "8l", 0, 0.2593, 0.1103]], "relaxed_in": "r²SCAN", "starting_structure": "a calculated one from the Alexandria database"}, "values": {"electron_mass_mₑ": 3.9, "electron_masses_by_direction_mₑ": {"along a": 1.9, "along b": 4.4, "along c": "over 50"}, "electron_density_of_states_mass_mₑ": 7.1, "effective_density_of_conduction_states_at_300_K_per_cm3": 4.8e+20, "distance_to_the_next_conduction_band_of_its_spin_eV": 0.01, "hole_mass_mₑ": "over 50", "hole_masses_by_direction_mₑ": {"along b": "over 50", "along a": "over 50", "along c": "over 50"}, "hole_density_of_states_mass_mₑ": 27, "effective_density_of_valence_states_at_300_K_per_cm3": 3.5e+21, "distance_to_the_next_valence_band_of_its_spin_eV": 0.61}, "ground_state": {"method": "r²SCAN", "program": "dft", "energy_above_hull_meV_per_atom": 11, "magnetic_order": "antiferromagnetic"}, "notes_on_the_results": {"notes": ["Electrons: 1.86 mₑ along a, 4.41 along b and 2600 along c, with a harmonic mean of 3.92. Their density-of-states mass, with all bands and valleys, is 7.14 mₑ. At the edge's own wavevector, the next band of its spin lies 0.07 eV higher. Among the states within 0.1 eV of the edge, that vertical distance falls to about 0.01 eV.", "Holes: 100 mₑ along b, 200 along a and 27000 along c, with a harmonic mean of 200. Their density-of-states mass, with all bands and valleys, is 26.9 mₑ. At the edge's own wavevector, the next band of its spin lies 0.76 eV lower. Among the states within 0.1 eV of the edge, that vertical distance falls to about 0.61 eV.", "HSE06 puts a band edge in another valley, so the masses may differ from these.", "The gap of these bands, 2.02 eV, is well under HSE06's, 4.06, so their edges may be other states than the real ones, or have other shapes.", "The magnetic cell is twice as large as the crystal's primitive cell. That folds the bands, so the next band can be the same one, brought from another wavevector."], "on_the_method": {"known_error": "We have no test on magnets or on bands as narrow as its electrons' and holes', whose masses depend strongly on the functional, and whose real carriers often hop as small polarons."}}, "run_times": {"this_property": ["r²SCAN single point with band energies, 5 runs (18 atoms, 144 k-points, spin-polarised): from 36 s (bands at 1 k-point) to 2.0 min (bands at 320 k-points) on 16 vCPUs, summing to 5.3 min.", "BoltzTraP2, band interpolation and Boltzmann transport (18 atoms, 12 bands, 311 irreducible k-points): 5 s on 4 vCPUs (AMD EPYC).", "Together these used 85 vCPU-minutes."]}}